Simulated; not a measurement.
{"formula": "CrBr3", "space_group": "R-3", "property": "relaxed structure and ground state", "method": {"name": "PBE0", "program": "dft", "in_general": "The crystal is relaxed with density functional theory in a plane-wave PAW code, using PBE0, a hybrid functional with a quarter of exact exchange, with spin. DFT starts from a learned potential's guess (PET-MAD or PET-OMat) where that lies near the starting structure, and from the starting structure too where the guess goes far. A few collinear magnetic orders are tried wherever a moment survives, and the relaxation keeps the starting symmetry unless such an order lowers it. All this is at 0 K, for perfectly ordered crystals, without zero-point energy, spin–orbit coupling, a Hubbard U or long-range dispersion forces. Here r²SCAN relaxes each crystal first and searches its magnetic orders. PBE0 then relaxes it again on a coarser k-mesh, and its energy is corrected to the usual mesh by the change that r²SCAN shows between the two. In HSE06, where we tested it, that leaves an error of about 2 meV per atom in an insulator, and up to 20 in a metal. Where both functionals give a crystal no moments and a gap of over 0.15 eV, and r²SCAN shows that the coarser mesh displaces its structure, that is corrected in the same way.", "caveats": ["It is sometimes given in P3, a subgroup of this structure's R-3."]}, "caution": "Some of these results are doubtful; see the notes after them.", "values": {"volume_Å3_per_atom": 31.21, "density_g_per_cm3": 3.88, "formation_energy_eV_per_atom": -1.106, "band_gap_eV": 3.89, "least_direct_gap_eV": 3.98, "magnetic_order": "ferromagnetic", "net_spin_moment_μB_per_formula_unit": 3.0, "largest_atomic_spin_moment_μB": 2.92}, "structure": {"cell": {"a": 6.401, "c": 21.11}, "sites": [["Cr", "6c", 0, 0, 0.1666], ["Br", "18f", -0.0247, 0.3087, 0.0989]], "relaxed_in": "PBE0", "starting_structure": "a measured one from the Crystallography Open Database", "before_relaxation": {"space_group": "R-3", "cell": {"a": 6.26, "c": 18.2}, "sites": [["Cr", "6c", 0, 0, 0.1667], ["Br", "18f", 0, 0.3333, 0.0887]]}}, "measured": ["Measured at an unlisted temperature: a = 6.260 Å and c = 18.200 Å (Kongelige Norske Videnskapers Selskab, Forhandlinger 5, 42, 1932; COD 1010151). Cells that old were often given in kX units, and so may be 0.2% too short. The relaxed volume is 21.3% larger. In the measured cell, the relaxed fractional coordinates put every atom within 0.25 Å of its measured place."], "notes_on_the_results": {"notes": ["Relaxed CrBr₃: space group R-3, 8 atoms in the primitive cell, 31.21 Å³ per atom, 3.88 g/cm³", "Neighbours: Cr has 6 Br at 2.51 Å [CrBr₆ octahedron, angles 85 to 94°]. Br has 2 Cr at 2.51 Å (95° apart). The shortest Cr–Cr distance is 3.70 Å.", "The strongest bonds, judged by their lengths, form layers, and the shortest contact between those is Br–Br at 4.66 Å.", "DFT ends in this structure both from the starting structure and from a learned potential's guess. Those two relaxations were in r²SCAN, from whose result PBE0 went on.", "Formation energy: −1.106 eV per atom, from antiferromagnetic bcc Cr (space group Im-3m) and solid Br₂ (space group Cmce).", "Magnetism: undecided, since PBE0 can't rank its best parallel and opposed orders. The results here are for the one that is ferromagnetic, with a net moment of 3.00 μB per formula unit (μ₀M = 0.280 T). The moments within atomic spheres, whose radii are about 0.4 of each atom's shortest bond and so grow with it, are Cr 2.92, Br −0.05 μB. r²SCAN searched the magnetic orders from ten collinear starts, and its best with opposed spins was then relaxed in PBE0 too. In PBE0 that lies within 0.1 meV per Cr of parallel spins, give or take 16 on these k-meshes, which is too little to rank them. So that difference isn't given as the energy between orders. In r²SCAN itself, the best order with opposed spins lies 0.7 meV per Cr above parallel spins.", "r²SCAN had relaxed the crystal to 28.21 Å³ per atom.", "Band gap (PBE0): 3.89 eV, indirect, from Γ to a point near k = (0.21, 0.37, 0.97). Both edges belong to the majority spin. The least direct gap within one spin is 3.98 eV, at the zone-boundary point k = (0, 0, 1.5). On this structure r²SCAN's gap is 2.16 eV, from the zone-boundary point k = (0.5, 0, 0.5) to a point near k = (0.21, 0.37, 0.97), and its least direct gap within one spin is 2.19 eV. Here k is in the reciprocal axes of the conventional cell."], "on_the_method": {"caveats": ["Its layers, chains or molecules are all but unbound in this functional, so its volume probably depends on where the relaxation stopped."]}}, "run_times": {"this_calculation": ["r²SCAN single point, 15 runs: from 4 s (8 atoms, 25 k-points, light settings) to 15 s (8 atoms, 196 k-points, spin-polarised) on 4 vCPUs (AMD EPYC), summing to 1.8 min.", "r²SCAN single point, 2 runs (spin-polarised): 6 s (32 atoms, 8 k-points, light settings) and 15 s (16 atoms, 98 k-points) on 16 vCPUs.", "r²SCAN relaxation, 4 runs (spin-polarised): from 4 s (8 atoms, 50 k-points, 7 steps) to 9 s (16 atoms, 98 k-points, 2 steps) on 16 vCPUs, summing to 22 s.", "r²SCAN relaxation (8 atoms, 50 k-points, spin-polarised, 5 steps): 11 s on 4 vCPUs (AMD EPYC).", "PBE0 single point, 2 runs (spin-polarised): 13 s (8 atoms, 32 k-points) and 15 s (16 atoms, 16 k-points) on 16 vCPUs (AMD EPYC).", "PBEsol+U single point, 2 runs (16 k-points, spin-polarised): 4 s (8 atoms) and 5 s (16 atoms) on 4 vCPUs (AMD EPYC).", "PBE0 single point, 2 runs (spin-polarised): 37 s (8 atoms, 32 k-points) and 99 s (16 atoms, 16 k-points) on 16 vCPUs (AMD EPYC).", "PBE0 relaxation, 4 runs (spin-polarised): from 11 s (8 atoms, 25 k-points, 2 steps) to 84 s (8 atoms, 32 k-points, 7 steps) on 16 vCPUs (AMD EPYC), summing to 3.1 min.", "r²SCAN single point with band energies, 2 runs (8 atoms, 196 k-points, spin-polarised): 12 s (bands at 66 k-points) and 12 s (bands at 76 k-points) on 16 vCPUs.", "PBE0 single point with band energies (8 atoms, 32 k-points, bands at 3 k-points, spin-polarised): 30 s on 16 vCPUs (AMD EPYC).", "Together these used 2.1 vCPU-hours."]}}